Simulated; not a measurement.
{"formula": "BaSrNbO4", "space_group": "I4mm", "property": "plasma frequency and Fermi velocity", "method": {"name": "r²SCAN", "program": "The DFT code and BoltzTraP2 26.3.1", "known_error": "In our tests on 28 metals, its plasma frequencies missed the measured ones by 13% in the median and were mostly too high, most of all in the magnets Fe and FeSn, at 1.7 and 2.6 times the measured."}, "notes": ["BoltzTraP2 interpolated the bands from 612 irreducible k-points. The sums over the Fermi surface are at 300 K, without spin–orbit coupling. The plasma frequency is Drude's, unscreened. All electrons are taken to have one mean free path λ, which isn't calculated. Correlations that make electrons heavier are left out.", "These are the figures of the magnetic order that is given, and can change much with that order.", "The remaining notes are on the crystal's structure and ground state.", "Without a U, r²SCAN can turn an insulating oxide or halide with moments into a metal.", "r²SCAN can give a metal moments that are too large, or that the real one lacks, and can choose the wrong order."], "values": {"plasma_frequency_eV": 2.82, "rms_fermi_velocity_1e5_m_per_s": 4.39, "resistivity_times_mean_free_path_1e-16_ohm_m2": 29.6, "lowest_plasma_frequency_eV": 0.32, "highest_plasma_frequency_eV": 3.44, "resistivity_times_mean_free_path_along_best_axis_1e-16_ohm_m2": 19.9, "resistivity_times_mean_free_path_along_worst_axis_1e-16_ohm_m2": null}, "structure": {"cell": {"a": 4.047, "c": 13.132}, "sites": [["Ba", "2a", 0, 0, 0], ["Sr", "2a", 0, 0, 0.2937], ["Nb", "2a", 0, 0, 0.6503], ["O", "2a", 0, 0, 0.4882], ["O", "2a", 0, 0, 0.8067], ["O", "4b", 0, 0.5, 0.153]], "relaxed_in": "r²SCAN", "starting_structure": "a calculated one from the Alexandria database"}, "ground_state": {"method": "r²SCAN", "program": "dft", "energy_above_hull_meV_per_atom": 56, "magnetic_order": "antiferromagnetic"}, "notes_on_the_results": {"notes": ["The plasma frequency is 3.44 eV in the ab plane and 0.32 along c, with a root mean square of 2.82. On their own k-mesh, these sums have 0.24 states per eV and atom at the Fermi level.", "The resistivity times λ is 19.9 × 10⁻¹⁶ Ω m² in the ab plane and 1600 along c, with a harmonic mean of 29.6. A product of over 999 isn't given as a value, since it is only rough, and the k-mesh's noise can make it far too low."]}, "run_times": {"this_property": ["r²SCAN single point with band energies, 7 runs (14 atoms, 400 k-points, spin-polarised): from 20 s (bands at 110 k-points) to 1.9 min (bands at 243 k-points) on 16 vCPUs, summing to 6.9 min.", "BoltzTraP2, band interpolation and Boltzmann transport, 4 runs (14 atoms, 12 bands): from 4 s (110 irreducible k-points) to 6 s (612 irreducible k-points) on 4 vCPUs, summing to 20 s.", "Together these used 1.9 vCPU-hours."]}}